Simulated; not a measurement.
{"formula": "Sr2MgAl3", "space_group": "R-3m", "property": "electric field gradients and quadrupole couplings", "method": {"name": "r²SCAN", "program": "dft", "known_error": "In our tests on 74 crystals, 83 quadrupole couplings of various elements lay typically 10% from the measured ones, and within 25% four times in five, though small ones can be far off."}, "notes": ["The gradients are for atoms at rest. Vzz is the tensor's principal value of largest size. A coupling is the size of eQVzz/h, for the isotope's tabulated quadrupole moment Q (Stone, IAEA, INDC(NDS)-0833, 2021)."], "caution": "Some of these results are doubtful; see the notes after them.", "values": {"sites": {"Sr": {"Vzz_1e21_V_per_m2": 1.82, "asymmetry": 0.0, "isotope": "87Sr", "quadrupole_coupling_size_MHz": 13.5, "highest_NQR_line_MHz": 2.24}, "Mg": {"Vzz_1e21_V_per_m2": -0.18, "asymmetry": 0.0, "isotope": "25Mg", "quadrupole_coupling_size_MHz": 0.867, "highest_NQR_line_MHz": 0.26}, "Al": {"Vzz_1e21_V_per_m2": 1.28, "asymmetry": 0.46, "Vzz_axis": "at right angles to c", "isotope": "27Al", "quadrupole_coupling_size_MHz": 4.53, "highest_NQR_line_MHz": 1.31}}}, "structure": {"cell": {"a": 5.99, "c": 14.544}, "sites": [["Sr", "6c", 0, 0, 0.3783], ["Mg", "3a", 0, 0, 0], ["Al", "9d", 0.5, 0, 0.5]], "relaxed_in": "r²SCAN", "starting_structure": "a calculated one from the Alexandria database"}, "ground_state": {"method": "r²SCAN", "program": "dft", "energy_above_hull_meV_per_atom": 29, "magnetic_order": "none"}, "notes_on_the_results": {"notes": ["By Löwdin's projections, Al's p orbital along the axis of Vzz holds 0.67 electrons, and the two across it 0.86 each on average. These counts move charge from anions to cations, so they compare only between sites with like neighbours, and to about 0.03 electron. In our tests an imbalance of under 0.2 electron followed the gradient poorly.", "At Sr and Mg, a coarser mesh of k-points may change the gradient by up to a quarter, or by 0.04 × 10²¹ V/m² where it is small."]}, "run_times": {"this_property": ["r²SCAN single point with electric field gradients (6 atoms, 14×14×14 k-mesh): 7 s on 16 vCPUs (AMD EPYC).", "r²SCAN single point with electric field gradients (6 atoms, 11×11×11 k-mesh): 12 s on 4 vCPUs (AMD EPYC).", "r²SCAN single point (6 atoms, 676 k-points): 10 s on 4 vCPUs (AMD EPYC).", "Together these used 3.3 vCPU-minutes."]}}